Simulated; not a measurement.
{"formula": "NbZn3Ga3", "space_group": "R-3m", "property": "Bader charges", "method": {"name": "r²SCAN, with Bader's analysis of the density", "program": "our DFT code", "known_error": "In our tests on over 100 crystals, our DFT code's and VASP's mean charges of an element differed by 0.01 e in the median, and by about 0.3 e at most, in perchlorates, where our DFT code's match a calculation with all the electrons."}, "notes": ["A Bader charge is not an oxidation state: in a salt it's usually smaller, and in an alloy it also counts how the atoms share the space.", "Our own script averages the atoms' charges, and gives any maximum of the density on a bond between two like atoms of a non-metal or metalloid to those atoms.", "Electrons between the atoms, as in an electride, count as an atom's unless the density has a maximum there."], "values": {"mean_charges_e": {"Nb": 0.73, "Zn": -0.07, "Ga": -0.17}, "mean_basin_volumes_Å3": {"Nb": 15.4, "Zn": 16.3, "Ga": 17.6}}, "structure": {"cell": {"a": 5.415, "c": 13.824}, "sites": [["Nb", "3a", 0, 0, 0], ["Zn", "9d", 0.5, 0, 0.5], ["Ga", "9e", 0.5, 0, 0]], "relaxed_in": "r²SCAN", "starting_structure": "a calculated one from the Materials Project"}, "ground_state": {"method": "r²SCAN", "program": "our DFT code", "energy_above_hull_meV_per_atom": 0, "magnetic_order": "none"}, "run_times": {"this_property": ["Our DFT code, r²SCAN single point with Bader charges (7 atoms, 9×9×9 k-mesh): 17 s on 4 vCPUs (AMD EPYC)."]}}